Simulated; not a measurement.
{"formula": "NdNi5Sn", "space_group": "P6_3/mmc", "property": "Mössbauer parameters", "of": {"nucleus": "119Sn"}, "method": {"name": "r²SCAN", "program": "our DFT code", "known_error": "In our tests its isomer shifts missed 27 measured ones by 0.12 mm/s on average, and its splittings were typically a quarter off, and too large for tin(II)."}, "notes": ["The parameters are for atoms at rest. Velocities are for the γ ray of 23.87 keV. The splitting has the sign of eQVzz, for the excited level's tabulated quadrupole moment Q of −132 mb (Stone, IAEA, INDC(NDS)-0833, 2021).", "The hyperfine field rests on the calculated magnetic order, leaves out its orbital and dipolar parts, and isn't given as a value. At Sb in Pd₂MnSb it was 15% too large (Phys. Rev. C 13, OSTI 7362589).", "The isomer shift is against CaSnO₃ or SnO₂, from the density at the nucleus by a straight line that is fitted to the measured shifts of 27 sites. How well it ranks similar crystals hasn't been tested. Any hyperfine field from the 4f moments of Nd is left out.", "Spin–orbit coupling is left out, which can move the gradients at and beside Sn. In our tests it moved some heavy elements' by next to nothing, and Bi's in Bi₂Se₃ by over half.", "The gradients are those of the magnetic state, whose order, uneven filling of the orbitals or slight distortion can give a site a gradient or an asymmetry that the structure's symmetry forbids.", "The remaining notes are on the crystal's structure and ground state.", "Nd is calculated as trivalent, with its 4f electrons held in the core, so their moment and levels are left out. Its PAW file is pslibrary's, regenerated with an added f projector that was set by agreement with VASP.", "The ground state's values with spin–orbit coupling are our DFT code's without it, plus the changes that VASP finds in r²SCAN, since our DFT code can't add it with our PAW files that hold 4f electrons in the core.", "r²SCAN can give a metal moments that are too large, or that the real one lacks, and can choose the wrong order."], "caution": "The crystal's structure or ground state is in some doubt; see the notes after the results.", "values": {"sites": {"Sn": {"isomer_shift_mm_per_s": 1.58, "quadrupole_splitting_mm_per_s": 0.9, "Vzz_1e21_V_per_m2": -10.8, "asymmetry": 0, "Vzz_axis": "along c (towards a neighbouring Ni)", "contact_hyperfine_field_T": null}}}, "structure": {"cell": {"a": 4.891, "c": 19.563}, "sites": [["Nd", "2a", 0, 0, 0], ["Nd", "2c", "1/3", "2/3", 0.25], ["Ni", "2b", 0, 0, 0.25], ["Ni", "2d", "1/3", "2/3", 0.75], ["Ni", "4f", "1/3", "2/3", 0.5442], ["Ni", "12k", 0.1663, 0.3326, 0.6474], ["Sn", "4f", "1/3", "2/3", 0.0874]], "relaxed_in": "r²SCAN", "starting_structure": "a calculated one from the Materials Project"}, "ground_state": {"method": "r²SCAN", "program": "our DFT code", "energy_above_hull_meV_per_atom": 6, "magnetic_order_without_4f_moments": "antiferromagnetic", "kind_of_order_is_decided_in_this_method": false}, "notes_on_the_results": {"notes": ["At Sn the calculation gives a contact hyperfine field of size 5.1 T.", "By Löwdin's projections, Sn's valence shell holds 1.41 s and 3.08 p electrons, of which the p orbital along the axis of Vzz holds 1.07 electrons, and the two across it 1.00 each on average. These counts move charge from anions to cations, so they compare only between sites with like neighbours, and to about 0.03 electron. In our tests an imbalance of under 0.2 electron followed the gradient poorly. In a few test crystals an s electron was worth about +3.6 mm/s of shift, and a p electron −0.4.", "The remaining notes are on the crystal's structure and ground state.", "The magnetic order is undecided, since the lowest states are too close to rank with confidence."]}, "run_times": {"this_property": ["Our DFT code, r²SCAN single point with electric field gradients, 2 runs (28 atoms, spin-polarised): 4.2 min (363 k-points) and 5.8 min (243 k-points) on 16 vCPUs.", "Our DFT code, r²SCAN single point (28 atoms, 300 k-points, spin-polarised): 4.8 min on 16 vCPUs (Intel Xeon).", "Together these used 4.0 vCPU-hours."]}}